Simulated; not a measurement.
{"formula": "GdRu2", "space_group": "P6_3/mmc", "property": "relaxed structure and ground state", "method": {"name": "r²SCANh", "program": "dft", "in_general": "The crystal is relaxed with density functional theory in a plane-wave PAW code, using r²SCANh, a hybrid of r²SCAN with a tenth of exact exchange, with spin. DFT starts from a learned potential's guess (PET-MAD or PET-OMat) where that lies near the starting structure, and from the starting structure too where the guess goes far. A few collinear magnetic orders are tried wherever a moment survives, and the relaxation keeps the starting symmetry unless such an order lowers it. All this is at 0 K, for perfectly ordered crystals, without zero-point energy, spin–orbit coupling, a Hubbard U or long-range dispersion forces. Here r²SCAN relaxes each crystal first and searches its magnetic orders. r²SCANh then relaxes it again on a coarser k-mesh, and its energy is corrected to the usual mesh by the change that r²SCAN shows between the two. That leaves an error of about 2 meV per atom in an insulator, and up to 20 in a metal. Where both functionals give a crystal no moments and a gap of over 0.15 eV, and r²SCAN shows that the coarser mesh displaces its structure, that is corrected in the same way.", "caveats": ["In a magnetic alloy or element, r²SCANh has several states of the d orbitals, and one of lower symmetry may lie below this one. In our tests in HSE06 one did in four of eight such metals, by 0.04 to 0.21 eV per atom."]}, "notes": ["In a magnetic alloy or element, r²SCANh has several states of the d orbitals, and one of lower symmetry may lie below this one. In our tests in HSE06 one did in four of eight such metals, by 0.04 to 0.21 eV per atom.", "r²SCANh began from r²SCAN's result, and ran on a coarser k-mesh. Its energy is corrected to the usual mesh by the change that r²SCAN shows between the two, which in a metal leaves it uncertain by 5 to 20 meV per atom."], "structure": {"cell": {"a": 5.272, "c": 8.926}, "sites": [["Gd", "4f", "1/3", "2/3", 0.0662], ["Ru", "2a", 0, 0, 0], ["Ru", "6h", 0.8306, 0.6612, 0.25]], "relaxed_in": "r²SCANh", "starting_structure": "a calculated one from the Open Quantum Materials Database", "before_relaxation": {"space_group": "P6_3/mmc", "cell": {"a": 5.271, "c": 8.945}, "sites": [["Gd", "4f", "1/3", "2/3", 0.0667], ["Ru", "2a", 0, 0, 0], ["Ru", "6h", 0.8298, 0.6596, 0.25]]}}, "values": {"volume_Å3_per_atom": 17.9, "density_g_per_cm3": 11.11, "formation_energy_eV_per_atom": -0.273, "band_gap_eV": 0.0, "magnetic_order": "ferrimagnetic", "net_spin_moment_μB_per_formula_unit": 5.98, "largest_atomic_spin_moment_μB": 7.28}, "notes_on_the_results": {"notes": ["Relaxed GdRu₂: space group P6_3/mmc, 12 atoms in the primitive cell, 17.90 Å³ per atom, 11.11 g/cm³", "Neighbours: Gd has 12 Ru (9 at 3.10 and 3 at 3.19 Å) and 4 Gd (3 at 3.26 and 1 at 3.28 Å). Ru1 has 6 Ru at 2.72 Å and 6 Gd at 3.10 Å [icosahedron]. Ru2 has 6 Ru (2 at 2.59, 2 at 2.68 and 2 at 2.72 Å) and 6 Gd (4 at 3.10 and 2 at 3.19 Å) [icosahedron].", "Formation energy: −0.273 eV per atom, from ferromagnetic hcp Gd (space group P6_3/mmc) and hcp Ru (space group P6_3/mmc).", "Magnetism: ferrimagnetic, with a net moment of 5.98 μB per formula unit (μ₀M = 1.297 T). Spins are parallel out to 2.72 Å, and opposed in all of the Gd–Ru1 pairs at 3.10 Å and in all of the Gd–Ru2 pairs at 3.10 Å. The moments within atomic spheres, whose radii are about 0.4 of each atom's shortest bond and so grow with it, are Gd 7.28, Ru1 −0.61, Ru2 −0.89 μB. This order is the lowest that a search in r²SCAN found from 47 collinear starts.", "r²SCAN had relaxed the crystal to 17.90 Å³ per atom.", "Band gap (r²SCANh): none, so it is a metal."]}, "run_times": {"this_calculation": ["r²SCAN single point, 14 runs (12 atoms, spin-polarised): from 40 s to 3.8 min (both of those: 196 k-points, light settings) on 4 vCPUs (AMD EPYC), summing to 31 min.", "r²SCAN single point, 12 runs (12 atoms, 196 k-points, spin-polarised, light settings): 31 s to 1.8 min each on 16 vCPUs (AMD EPYC), summing to 13 min.", "r²SCAN relaxation, 2 runs (12 atoms, 245 k-points, spin-polarised, 5 steps): 17 to 34 s each on 16 vCPUs (AMD EPYC).", "r²SCAN single point, 14 runs (12 atoms, spin-polarised): from 10 s (75 k-points) to 76 s (196 k-points, light settings) on 4 vCPUs (AMD EPYC), summing to 9.6 min.", "r²SCAN single point, 12 runs (12 atoms, spin-polarised): from 19 s to 51 s (both of those: 196 k-points, light settings) on 16 vCPUs, summing to 6.4 min.", "r²SCANh single point, 2 runs (12 atoms, 75 k-points, spin-polarised): 2.2 to 2.6 min each on 16 vCPUs (AMD EPYC).", "PBEsol+U single point, 2 runs (12 atoms, 18 k-points, spin-polarised): 7 to 9 s each on 4 vCPUs (AMD EPYC).", "PBEsol+U search for the lowest filling of the orbitals (12 atoms, 18 k-points, spin-polarised, light settings): 26 s on 4 vCPUs (AMD EPYC).", "r²SCANh relaxation (12 atoms, 75 k-points, spin-polarised, 4 steps): 6.6 min on 16 vCPUs (AMD EPYC).", "Together these used 11 vCPU-hours."]}}